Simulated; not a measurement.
{"formula": "MgAgSb", "space_group": "Pnma", "property": "Bader charges", "method": {"name": "r²SCAN, with Bader's analysis of the density", "program": "our DFT code", "known_error": "In our tests on over 100 crystals, our DFT code's and VASP's mean charges of an element differed by 0.01 e in the median, and by about 0.3 e at most, in perchlorates, where our DFT code's match a calculation with all the electrons."}, "notes": ["A Bader charge is not an oxidation state: in a salt it's usually smaller, and in an alloy it also counts how the atoms share the space.", "Our own script averages the atoms' charges, and gives any maximum of the density on a bond between two like atoms of a non-metal or metalloid to those atoms.", "Electrons between the atoms, as in an electride, count as an atom's unless the density has a maximum there.", "The values leave out spin–orbit coupling."], "caution": "The crystal's structure or ground state is in some doubt; see the notes after the results.", "structure": {"cell": {"a": 7.605, "b": 4.408, "c": 8.027}, "sites": [["Mg", "4c", 0.0457, 0.25, 0.2073], ["Ag", "4c", 0.1015, 0.25, 0.5677], ["Sb", "4c", 0.2243, 0.25, 0.8963]], "relaxed_in": "r²SCAN", "starting_structure": "a calculated one from the Open Quantum Materials Database"}, "values": {"mean_charges_e": {"Mg": 1.59, "Ag": -0.34, "Sb": -1.25}, "mean_basin_volumes_Å3": {"Mg": 7.4, "Ag": 21.9, "Sb": 37.9}}, "ground_state": {"method": "r²SCAN", "program": "our DFT code", "energy_above_hull_meV_per_atom": 46, "magnetic_order": "none"}, "notes_on_the_results": {"notes": ["The remaining notes are on the crystal's structure and ground state.", "Another structure of this formula, one from the Materials Project in space group F-43m, lies 27 meV per atom below the crystal.", "Another structure of this formula, a measured one (COD 1543081) in space group I-4c2, lies 24 meV per atom below the crystal."]}, "run_times": {"this_property": ["Our DFT code, r²SCAN single point with Bader charges (12 atoms, 350 k-points): 18 s on 16 vCPUs (Intel Xeon)."]}}